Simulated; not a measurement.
{"material": "amorphous In₄₂Sn₄₀W₁₈ oxide", "nominal_atomic_percent": {"In": 14.14, "O": 66.33, "Sn": 13.47, "W": 6.06}, "how_its_cells_were_made": "The learned potential PET-MAD-S 1.6 cooled 6 melts of about 99 atoms (starting temperature 3300 to 4200 K) at 73 to 93 K/ps, with its pressure corrected to DFT's, to 45% of their starting temperature, and then to 300 K in a few ps. VASP, in r²SCAN+rVV10 without spin, then relaxed each glass's atoms and volume at 0 K. Springs kept the hot anions from pairing. So fast a quench leaves more disorder than a real glass has, and the composition may really crystallise or unmix.", "cell": "Number 5 of 6. One cell's values scatter about the glass's.", "atoms_in_the_cell": {"In": 14, "O": 67, "Sn": 14, "W": 6}, "structure": {"method": "A learned potential's quench, last relaxed in r²SCAN+rVV10 by our DFT code.", "cubic_cell_side_angstrom": 11.105, "positions_angstrom": {"In": [[8.54, 9.63, 3.4], [3.78, 4.27, 4.95], [9.32, 2.15, 3.42], [0.34, 3.81, 1.52], [10.88, 10.15, 5.59], [4.19, 1.99, 8.08], [2.97, 1.2, 5.1], [9.68, 1.79, 10.68], [9.5, 7.3, 5.16], [9.67, 5.4, 7.73], [2.08, 7.13, 5.15], [7.19, 3.76, 9.05], [0.98, 4.01, 9.37], [3.3, 7.14, 1.61]], "O": [[8.96, 8.62, 9.23], [1.73, 4.96, 5.07], [1.82, 6.85, 3.04], [7.63, 1.47, 2.44], [7.51, 6.81, 4.21], [10.99, 3.57, 3.57], [1.23, 2.35, 5.61], [8.88, 9.42, 5.41], [5.13, 5.19, 3.54], [7.77, 3.93, 3.35], [0.89, 9.35, 2.43], [4.36, 0.04, 6.64], [10.47, 1.84, 1.58], [8.32, 5.51, 9.43], [3.89, 6.07, 5.99], [2.86, 1.91, 0.32], [3.05, 3.42, 9.15], [1.88, 4.46, 0.29], [8.49, 3.62, 7.41], [8.55, 6.97, 6.99], [5.0, 2.85, 1.29], [9.51, 10.07, 1.62], [0.33, 8.11, 5.67], [0.43, 2.0, 9.72], [6.23, 2.04, 8.29], [7.16, 10.33, 7.99], [9.63, 2.7, 5.42], [4.01, 2.67, 6.16], [10.32, 0.17, 3.71], [2.89, 10.21, 10.87], [4.33, 0.26, 3.63], [4.31, 8.46, 3.02], [5.45, 4.54, 9.9], [8.76, 1.54, 8.69], [4.69, 8.12, 0.22], [4.8, 10.82, 1.32], [5.99, 8.41, 6.66], [3.17, 8.42, 6.42], [10.41, 5.62, 1.75], [6.51, 9.67, 10.44], [8.56, 0.01, 10.67], [5.98, 7.04, 8.88], [7.45, 1.03, 5.97], [1.74, 0.69, 2.45], [6.41, 10.1, 4.37], [1.77, 10.72, 5.74], [0.3, 10.92, 0.18], [10.14, 3.96, 10.84], [7.34, 4.93, 0.86], [0.16, 3.94, 7.37], [4.22, 9.22, 8.75], [10.19, 5.36, 5.57], [3.19, 2.73, 3.53], [7.59, 7.32, 0.33], [6.88, 9.32, 2.06], [10.16, 0.58, 6.81], [9.78, 7.9, 3.21], [6.53, 4.71, 5.89], [4.99, 0.49, 9.92], [3.06, 6.66, 8.9], [2.55, 0.68, 8.41], [7.49, 2.41, 10.74], [10.11, 7.71, 0.25], [1.26, 9.29, 8.67], [1.64, 7.54, 0.41], [4.4, 5.6, 0.84], [0.16, 6.01, 9.15]], "Sn": [[6.97, 3.06, 1.48], [9.15, 5.81, 0.14], [5.97, 6.3, 10.84], [1.39, 7.53, 9.53], [1.78, 0.67, 10.23], [2.68, 10.04, 7.41], [3.68, 1.44, 2.08], [0.15, 7.47, 1.94], [6.18, 10.46, 6.29], [4.41, 7.25, 7.52], [7.49, 8.21, 8.07], [7.01, 0.58, 9.55], [8.57, 9.14, 0.0], [3.78, 3.88, 10.97]], "W": [[0.19, 10.95, 2.02], [0.3, 3.85, 5.42], [8.83, 1.78, 6.86], [4.62, 9.78, 10.43], [6.78, 5.2, 4.26], [5.35, 9.87, 2.83]]}}, "density": {"method": "The volume that VASP's r²SCAN+rVV10 gave after the learned potential's quench.", "known_error": "It was 4% from the measured density (root mean square) in 45 oxide glasses and dense films.", "g_per_cm3": 6.6}, "thermal_conductivity": {"method": "Calculated by the harmonic theory of Allen and Feldman, in r²SCAN+rVV10 without spin, by our plane-wave PAW DFT code. That relaxed the cell's atoms again at its volume, to 0.003 eV/Å, and found its force constants by perturbation theory, at 500 eV and Γ. They were interpolated to 4×4×4 wavevectors, with the long-ranged forces of the Born charges. A mode's diffusivity sums its couplings to the others by the heat flux, and we gave that sum's delta function a Gaussian's standard deviation of 1 meV, which is four spacings of the lower half of the modes. The modes have Bose–Einstein statistics, and the structure is frozen at every temperature. Anharmonicity, the long free paths of sound waves, any electrons' heat and a film's interfaces are left out.", "known_error": "It usually reads low, and it failed its check on films. For about 55 bulk oxide glasses at room temperature, it gave a median 0.8 of the measured value, and 0.65 to 1.1 for eight in ten. About a quarter of those were measured as diffusivities, which we multiplied by our own heat capacities. For 19 oxide and nitride films the median was 0.8 too, but that range was 0.5 to 1.6, and it predicted the changes between one laboratory's films no better than assuming none. In–Zn and In–Ga–Zn oxides read 0.45 to 0.75, and no oxide of Hf or Zr could be checked. Other temperatures are nearly unchecked, and the cold values can be much lower still, as Si₃N₄'s was at 100 K.", "at_300_k_w_per_m_k": 0.694, "along_x_y_and_z_at_300_k_w_per_m_k": [0.693, 0.714, 0.676], "by_temperature_w_per_m_k": {"100 K": 0.398, "150 K": 0.516, "200 K": 0.597, "250 K": 0.654, "300 K": 0.694, "400 K": 0.745, "500 K": 0.774, "600 K": 0.791}}, "dielectric_response": {"method": "Perturbation theory in r²SCAN+rVV10 by our DFT code, on a shifted 2×2×2 mesh, with the ions' part from the harmonic modes at Γ. One soft mode can dominate that part in a cell.", "known_error": "These weren't themselves checked against measurements. In 356 oxide cells both constants were a median 2% above those of a method in VASP, whose static constant erred by about 25% against measured oxides. That one was 1.6 to 1.8 times too high for five of nine films with much La or Zr, and only 0.4 to 0.6 of the four highest measured constants, those of Nb₂O₅, SrTa₂O₆, LaLuO₃ and a bismuth borate.", "electronic_dielectric_constant": 4.23, "static_dielectric_constant": 14.0, "mean_born_charges_e": {"In": 3.45, "O": -2.11, "Sn": 4.16, "W": 5.79}}, "run_times": ["r²SCAN+rVV10 relaxation, perturbation theory with a field and Allen–Feldman sums in our DFT code (101 atoms): 640 s on 16 vCPUs (AMD EPYC)."]}